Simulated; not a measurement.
{"formula": "MnRh3Ge2", "space_group": "P6_3/mmc", "property": "magnetic ground state among collinear orders", "method": {"name": "r²SCAN", "program": "dft", "known_error": "On metals of V to Ni other than oxides and halides in our tests, it told rightly whether a magnet has a net moment or is an antiferromagnet in 82 of 96, made strong magnets' net moments 14% too large on average, and gave moments to 13 of 22 that have no magnetic order. Its competing phases and elements may have used any of our builds. Put on one zero, their energies agreed within 0.13 meV per atom in nine of ten, but about one magnetic run in fifty ended in another state."}, "notes": ["The moments are spins alone, and a site's is that within a sphere whose radius is about 0.4 of its atom's shortest bond.", "A label such as Rh2 counts that element's sites, in the structure's order.", "Plain r²SCAN's moments in the antiferromagnetic metals that we tested were about right where the measured ones are large, but 1 to 2 μB too high where those are about 2 μB or less. Plain r²SCAN also gives moments, small or large, to many metals that have no magnetic order."], "caution": "Some of these results are doubtful; see the notes after them.", "values": {"magnetic_order": "antiferromagnetic", "kind_of_order_is_decided_in_this_method": true, "net_moment_μB_per_formula_unit": 0.0, "site_moments_μB": {"Mn": [4.15, -4.15], "Rh2": [0.05, -0.05]}, "list_of_orders": [{"order": "the ground state's order (spins opposed in none of the Mn–Mn pairs at 4.20 Å and all at 5.72 Å)", "energy_meV_per_magnetic_atom": -28}, {"order": "spins opposed in none of the Mn–Mn pairs at 4.20 Å and half at 5.72 Å", "energy_meV_per_magnetic_atom": -19.3}, {"order": "parallel spins", "energy_meV_per_magnetic_atom": 0}, {"order": "spins opposed in 2/3 of the Mn–Mn pairs at 4.20 Å and all at 5.72 Å", "energy_meV_per_magnetic_atom": 34}]}, "structure": {"cell": {"a": 4.197, "c": 11.43}, "sites": [["Mn", "2b", 0, 0, 0.25], ["Rh", "2a", 0, 0, 0], ["Rh", "4f", "1/3", "2/3", 0.1271], ["Ge", "4f", "1/3", "2/3", 0.598]], "relaxed_in": "r²SCAN", "starting_structure": "a calculated one from the Alexandria database"}, "ground_state": {"method": "r²SCAN", "program": "dft", "energy_above_hull_meV_per_atom": 84}, "notes_on_the_results": {"notes": ["By their coarse meshes of k-points, the list's energies can be several meV off.", "Spins are parallel out to 4.20 Å, and opposed in all of the Mn–Mn pairs at 5.72 Å and in all at 7.09 Å. The spins form alternating (001) layers, 5.7 Å apart.", "This is the lowest state found from seven collinear starts. The list's distances and energies, per Mn, are from rougher runs with fewer k-points, on the structure relaxed from parallel spins. With the full k-points, and relaxed only where that promised a gain, this state lies 26 meV per Mn below parallel spins. Relaxing this order promised next to no gain, so its structure is the one to which the parallel start relaxed. The list leaves out further states, from +47 up."]}}